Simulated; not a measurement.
{"formula": "Ru2TaSn", "space_group": "I4/mmm", "property": "Mössbauer parameters", "of": {"nucleus": "99Ru"}, "method": {"name": "r²SCAN", "program": "dft", "known_error": "In our tests its isomer shifts missed 11 measured ones by 0.06 mm/s on average, of a range of 1.9."}, "notes": ["The parameters are for atoms at rest. Velocities are for the γ ray of 89.4 keV. The coupling is eQVzz, for the excited level's tabulated quadrupole moment Q of +231 mb (Stone, IAEA, INDC(NDS)-0833, 2021).", "The isomer shift is against Ru metal, from the density at the nucleus by a straight line that is fitted to the measured shifts of 11 sites. Four of those are complex ions, which we calculated in salts of our own choice. We haven't compared this nucleus's calculated couplings with measured ones.", "Spin–orbit coupling is left out, which can move the gradients at and beside Ta and Sn. In our tests it moved some heavy elements' by next to nothing, and Bi's in Bi₂Se₃ by over half."], "structure": {"cell": {"a": 4.294, "c": 6.925}, "sites": [["Ru", "4d", 0, 0.5, 0.25], ["Ta", "2a", 0, 0, 0], ["Sn", "2b", 0, 0, 0.5]], "relaxed_in": "r²SCAN", "starting_structure": "a calculated one from the Open Quantum Materials Database"}, "values": {"sites": {"Ru": {"isomer_shift_mm_per_s": -0.43, "quadrupole_coupling_mm_per_s": 0.1, "Vzz_1e21_V_per_m2": 1.29, "asymmetry": 0, "Vzz_axis": "along c"}}}, "ground_state": {"method": "r²SCAN", "program": "dft", "energy_above_hull_meV_per_atom": 0, "magnetic_order": "none"}, "notes_on_the_results": {"notes": ["By Löwdin's projections, Ru's d orbitals hold 7.53 electrons, and dxy + dx²−y² − (dxz + dyz)/2 − dz² is −0.12, with z along the axis of Vzz. These counts move charge from anions to cations, so they compare only between sites with like neighbours, and to about 0.03 electron. A positive imbalance makes Vzz more positive, but uneven p orbitals, which aren't counted, often outweigh it."]}, "run_times": {"this_property": ["r²SCAN single point with electric field gradients (4 atoms, 16,000 k-points): 15 s on 16 vCPUs (AMD EPYC).", "r²SCAN single point with electric field gradients (4 atoms, 19×19×19 k-mesh): 24 s on 4 vCPUs (AMD EPYC).", "r²SCAN single point (4 atoms, 3,456 k-points): 21 s on 4 vCPUs (AMD EPYC).", "Together these used 7.0 vCPU-minutes."]}}